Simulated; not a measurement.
{"formula": "EuTe", "space_group": "Fm-3m", "property": "relaxed structure and ground state", "method": {"name": "r²SCAN0", "program": "our DFT code", "in_general": "The crystal is relaxed with density functional theory in our DFT code, a plane-wave PAW code, using r²SCAN0, a hybrid of r²SCAN with a quarter of exact exchange, with spin. DFT starts from a learned potential's guess (PET-MAD or PET-OMat) where that lies near the starting structure, and from the starting structure too where the guess goes far. A few collinear magnetic orders are tried wherever a moment survives, and the relaxation keeps the starting symmetry unless such an order lowers it. All this is at 0 K, for perfectly ordered crystals, without zero-point energy, spin–orbit coupling, a Hubbard U or long-range dispersion forces. Here r²SCAN relaxes each crystal first and searches its magnetic orders. r²SCAN0 then relaxes it again on a coarser k-mesh, and its energy is corrected to the usual mesh by the change that r²SCAN shows between the two. In HSE06, where we tested it, that leaves an error of about 2 meV per atom in an insulator, and up to 20 in a metal. Where both functionals give a crystal no moments and a gap of over 0.15 eV, and r²SCAN shows that the coarser mesh displaces its structure, that is corrected in the same way.", "caveats": ["Spin–orbit coupling, which is left out, may narrow this gap. In our tests on 257 tellurides, pooled over methods from PBE and r²SCAN to hybrids and G₀W₀, it took 0.2 eV off the gap in the median, and up to 0.6.", "With divalent europium a hybrid's gap can depend on the code. In HSE06, on the same structures of 18 such crystals, VASP's gap was 6 to about 75% narrower than that of our DFT code, with a median of 13%. The difference was mostly about 0.2 eV, so it matters most in narrow gaps. Our DFT code is probably nearer to HSE06's own result, since its all-electron and PAW gaps agreed within 3% in three such crystals, though no independent code has confirmed that."]}, "notes": ["Eu's 4f electrons are in the valence. Functionals often place such levels poorly, and we haven't tested r²SCAN0 on them."], "caution": "Some of these results are doubtful; see the notes after them.", "structure": {"cell": {"a": 6.638}, "sites": [["Eu", "4a", 0, 0, 0], ["Te", "4b", 0.5, 0.5, 0.5]], "relaxed_in": "r²SCAN0", "starting_structure": "a measured one from the Crystallography Open Database", "before_relaxation": {"space_group": "Fm-3m", "cell": {"a": 6.572}, "sites": [["Eu", "4a", 0, 0, 0], ["Te", "4b", 0.5, 0.5, 0.5]]}}, "values": {"volume_Å3_per_atom": 36.56, "density_g_per_cm3": 6.35, "formation_energy_eV_per_atom": -2.118, "band_gap_eV": 2.49, "least_direct_gap_eV": 2.87, "magnetic_order": "antiferromagnetic", "net_spin_moment_μB_per_formula_unit": 0.0, "largest_atomic_spin_moment_μB": 6.98}, "measured": ["Measured at an unlisted temperature: a = 6.572 Å (Klemm and Senff, Zeitschrift für anorganische und allgemeine Chemie, 1939; COD 1010578). Cells that old were often given in kX units, and so may be 0.2% too short. The relaxed volume is 3.0% larger."], "notes_on_the_results": {"notes": ["Relaxed EuTe: space group Fm-3m, 2 atoms in the primitive cell, 36.56 Å³ per atom, 6.35 g/cm³", "Neighbours: Eu has 6 Te at 3.32 Å [EuTe₆ octahedron]. Te has 6 Eu at 3.32 Å.", "Formation energy: −2.118 eV per atom, from distorted bcc Eu (space group Cmme, antiferromagnetic in the lowest state that our search found in r²SCAN0) and trigonal Te (space group P3_121).", "Magnetism: antiferromagnetic, with no net moment. Spins are opposed in half of the Eu–Eu pairs at 4.69 Å and in all at 6.64 Å. The spins form alternating (111) layers, 3.8 Å apart. The pairs that Te bridges at over 140° are Eu–Te–Eu at 6.64 Å (180°), all opposed. The moments within atomic spheres, whose radii are about 0.4 of each atom's shortest bond and so grow with it, are Eu ±6.98 μB. r²SCAN searched the magnetic orders from five collinear starts, and its best with opposed spins was then relaxed in r²SCAN0, as were parallel spins. In r²SCAN0 it lies 3.9 meV per Eu below them. In r²SCAN itself, the best order with opposed spins lies 8.5 meV per Eu above parallel spins.", "r²SCAN0 began from r²SCAN's result, and ran on a coarser k-mesh. r²SCAN makes this crystal a metal, unlike r²SCAN0, so it can't correct the energy for that mesh, which may leave it off by a few meV per atom.", "r²SCAN had relaxed the crystal to 35.31 Å³ per atom.", "Band gap (r²SCAN0): 2.49 eV, indirect. The least direct gap is 2.87 eV. That is in the zone of the magnetic cell, which is twice as large as the crystal's primitive cell and folds its bands. Spin–orbit coupling, which is left out, may narrow this gap. In our tests on 257 tellurides, pooled over methods from PBE and r²SCAN to hybrids and G₀W₀, it took 0.2 eV off the gap in the median, and up to 0.6. On this structure r²SCAN's gap is 0.08 eV, and its least direct gap is 0.16 eV."]}, "run_times": {"this_calculation": ["Our DFT code, r²SCAN single point, 9 runs (spin-polarised): from 3 s (2 atoms, 5×5×5 k-mesh) to 59 s (8 atoms, 256 k-points, light settings) on 4 vCPUs (Intel Xeon), summing to 2.5 min.", "Our DFT code, r²SCAN single point, 2 runs (spin-polarised): 23 s (8 atoms, 256 k-points, light settings) and 24 s (4 atoms, 1,372 k-points) on 16 vCPUs.", "Our DFT code, r²SCAN relaxation, 3 runs (2 atoms, spin-polarised): from 24 s (11×11×11 k-mesh, 4 steps) to 34 s (14×14×14 k-mesh, 3 steps) on 4 vCPUs (Intel Xeon), summing to 83 s.", "Our DFT code, r²SCAN relaxation (4 atoms, 1,372 k-points, spin-polarised, 4 steps): 22 s on 16 vCPUs (Intel Xeon).", "Our DFT code, r²SCAN+U single point, 8 runs (spin-polarised): from 4 s (2 atoms, 5×5×5 k-mesh) to 35 s (8 atoms, 64 k-points, light settings) on 4 vCPUs, summing to 88 s.", "Our DFT code, r²SCAN0 single point, 5 runs (spin-polarised): from 51 s (4 atoms, 49 k-points) to 17 min (4 atoms, 432 k-points) on 16 vCPUs (Intel Xeon), summing to 29 min.", "Our DFT code, PBEsol+U single point, 3 runs (spin-polarised): from 2 s (2 atoms, 4×4×4 k-mesh) to 3 s (4 atoms, 25 k-points) on 4 vCPUs (Intel Xeon), summing to 7 s.", "Our DFT code, PBEsol+U search for the lowest filling of the orbitals (2 atoms, 4×4×4 k-mesh, spin-polarised, light settings): 3 s on 4 vCPUs (Intel Xeon).", "Our DFT code, r²SCAN0 relaxation, 2 runs (spin-polarised, 4 steps): 15 min (2 atoms, 864 k-points) and 18 min (4 atoms, 432 k-points) on 16 vCPUs (Intel Xeon).", "Our DFT code, r²SCAN single point with band energies, 2 runs (4 atoms, 1,372 k-points, spin-polarised): 24 s (bands at 154 k-points) and 43 s (bands at 8 k-points) on 16 vCPUs (Intel Xeon).", "Our DFT code, r²SCAN0 single point with band energies (4 atoms, 49 k-points, bands at 1 k-point, spin-polarised): 36 s on 16 vCPUs (Intel Xeon).", "Together these used 18 vCPU-hours."]}}